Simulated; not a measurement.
{"formula": "CaVBr4", "space_group": "C2/m", "property": "relaxed structure and formation energy", "method": {"name": "r²SCAN+U+rVV10 (U = 1 eV on V)", "program": "dft", "known_error": "On oxides and halides with a U in our tests, it missed measured formation enthalpies by 0.03 eV per atom and volumes by 2% on average. Its competing phases and elements may have used any of our builds. Put on one zero, their energies agreed within 0.13 meV per atom in nine of ten, but about one magnetic run in fifty ended in another state."}, "notes": ["The hull is built from a list of measured and predicted phases of these elements, in the same method. Most of those were relaxed by a learned potential and then loosely by DFT, which in a few left the potential's cell as it was.", "The energies of the metals with a U, and of O₂, F₂ and Cl₂, each have a shift that is fitted to measured formation enthalpies.", "A label such as Br1 counts that element's sites, in the structure's order.", "The formation energy is relative to fcc Ca, V's fitted energy and solid Br₂.", "Our list of phases has no other structure of this formula, so none was compared.", "Its gap is called direct or indirect in the zone of the magnetic cell, which is twice as large as the crystal's primitive cell and folds its bands.", "In our tests on five chlorides and bromides, the gap in r²SCAN with a U was up to 1.5 eV too narrow.", "r²SCAN+U+rVV10 can choose the wrong magnetic order, or give one to a crystal that really has none."], "caution": "Some of these results are doubtful; see the notes after them.", "structure": {"cell": {"a": 14.314, "b": 3.99, "c": 6.933, "beta": 119.06}, "sites": [["Ca", "2a", 0, 0, 0], ["V", "2d", 0, 0.5, 0.5], ["Br", "4i", 0.1204, 0, 0.4749], ["Br", "4i", 0.3755, 0, 0.0638]], "relaxed_in": "r²SCAN+U+rVV10 (U = 1 eV on V)", "before_relaxation": {"source": "a calculated one from the Alexandria database", "space_group": "C2/m", "cell": {"a": 14.785, "b": 4.032, "c": 6.967, "beta": 109.62}, "sites": [["Ca", "2a", 0, 0, 0], ["V", "2d", 0, 0.5, 0.5], ["Br", "4i", 0.1064, 0, 0.4346], ["Br", "4i", 0.3872, 0, 0.1112]]}}, "values": {"formation_energy_eV_per_atom": -1.731, "energy_above_hull_meV_per_atom": 23, "band_gap_eV": 3.05, "gap_is_direct": false, "least_direct_gap_eV": 3.1, "density_g_per_cm3": 3.94, "volume_Å3_per_atom": 28.85, "magnetic_order": "antiferromagnetic", "kind_of_order_is_decided_in_this_method": false, "net_moment_μB_per_formula_unit": 0.0, "dimensions_of_bonding": 2, "is_polar": false, "nearest_neighbours_Å": {"V–Br": 2.66, "Ca–Br": 2.85}, "neighbours": {"Ca": "6 Br (4 at 2.85 and 2 at 2.88 Å) [CaBr₆ octahedron, angles 84 to 96°]", "V": "6 Br (2 at 2.66 and 4 at 2.70 Å) [VBr₆ octahedron, angles 85 to 95°]", "Br1": "2 V at 2.70 Å and 1 Ca at 2.88 Å", "Br2": "1 V at 2.66 Å and 2 Ca at 2.85 Å"}, "shortest_distances_of_other_pairs_Å": {"Ca–Ca": 3.99, "V–V": 3.99, "Ca–V": 4.0}, "lowest_mixture_of_other_formulas": [{"formula": "VBr2", "space_group": "P-3m1", "share_of_atoms": 0.5, "formation_energy_eV_per_atom": -1.209, "structure_is_from": "the Materials Project"}, {"formula": "CaBr2", "space_group": "R-3m", "share_of_atoms": 0.5, "formation_energy_eV_per_atom": -2.298, "structure_is_from": "Alexandria"}], "energy_above_that_mixture_meV_per_atom": 23}, "notes_on_the_results": {"notes": ["DFT reaches this structure both by itself and after a learned potential has taken the relaxation's first steps. No distortion of lower symmetry was looked for, except any that an order of spins or orbitals brings, so the crystal may be unstable against one.", "Through its 6 Br, Ca shares edges with 2 Ca and 4 V. Through its 6 Br, V shares edges with 4 Ca and 2 V.", "The strongest bonds, judged by their lengths, form layers, and the shortest contact between those is Br–Br at 3.82 Å.", "The CaBr₂ in the mixture lies 7 meV per atom below a measured form, which is in space group Pnnm (COD 4031227).", "The magnetic order is undecided, since the lowest states are too close to rank with confidence.", "The gap depends on the order: in r²SCAN+U+rVV10 and on the same k-points, another state, with a net moment of 3.0 μB per formula unit, has a gap that is 0.19 eV narrower.", "Occupations of the d shells' natural orbitals, out of 1 for each spin, with U = 1 eV on V: V, majority 0.99 × 3, 0.17, 0.16 and minority 0.13, 0.12, 0.03 × 3."]}, "run_times": {"relaxation_and_ground_state": ["The learned potential PET-OMat, first guess at the structure, which DFT may not use (6 atoms): 10 s on 4 vCPUs (Intel Xeon).", "r²SCAN+U+rVV10 single point, 18 runs: from 5 s (6 atoms, 45 k-points, light settings) to 17 s (6 atoms, 120 k-points, spin-polarised, light settings) on 4 vCPUs (Intel Xeon), summing to 2.9 min.", "r²SCAN+U+rVV10 single point, 9 runs (spin-polarised, light settings): from 5 s (12 atoms, 32 k-points) to 19 s (24 atoms, 32 k-points) on 16 vCPUs (Intel Xeon), summing to 83 s.", "r²SCAN+U+rVV10 relaxation, 6 runs (spin-polarised): from 4 s (6 atoms, 45 k-points, 2 steps) to 15 s (6 atoms, 270 k-points, 2 steps) on 16 vCPUs (Intel Xeon), summing to 62 s.", "r²SCAN+U+rVV10 relaxation (6 atoms, 36 k-points, spin-polarised, 6 steps): 20 s on 4 vCPUs (Intel Xeon).", "r²SCAN+U+rVV10 single point with band energies, 3 runs (12 atoms, 135 k-points, spin-polarised): from 9 s (bands at 15 k-points) to 33 s (bands at 100 k-points) on 16 vCPUs (Intel Xeon), summing to 58 s.", "Together these used 68 vCPU-minutes."]}}